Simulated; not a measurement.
{"material": "amorphous SiO₂/largely crystalline HfO₂ with an oxide layer of 75% Yb and 25% In", "family": "dipole layers between amorphous silica and largely crystalline hafnia", "design": {"dopant": "Yb", "codopant": "In", "share": 25}, "added_cations_1e14_per_cm2": {"In": 1.81, "Yb": 5.44}, "method": "Learned potentials made this structure. NEP89 quenched the two films, and PET-MAD relaxed them, and then, with every mass set to 25 u, melted the middle of the stack at 5000 K, held it at 3200 K for 4.5 ps, cooled it to 1400 K in 9 ps and then to 100 K, and relaxed it. r²SCAN in VASP at 420 eV (PAW, Γ point, dipole correction) then relaxed it for up to 12 steps, towards 0.12 eV/Å. Atoms tagged 0 stayed where the potentials put them, and those tagged 2 moved as one body. A threshold shift is the vacuum step of a blank, which is the same stack with a layer of HfO₂, less this stack's. The learned potential is poor for open 4f shells, so it melted Lu in place of Yb, and only the DFT relaxation tells the two apart. There Yb is trivalent, with its 4f electrons held in the core, so their levels are left out of the gap. Our DFT code has no PAW file of Eu, Gd or Yb with 4f in the core, so VASP calculated these cells. The undoped ones are our DFT code's.", "check_against_measurements": "This method missed its check: for six elements, differences between mean shifts were 0.32 V off, where 0.25 was allowed and predicting no change gives 0.44. That supports a large change's direction, and not its size. The other quantities are unchecked. No measured shift was compared for In. No measured shift was compared for Yb.", "limits": "There is no silicon channel, gate metal or fixed charge, and the layer was put at the interface by hand. The potentials have no explicit long-range electrostatics. PET-MAD's energies favour large dipoles more than r²SCAN's do, so it probably exaggerates differences between layers. The slab's free faces can set its gap. The melt's height is fixed by an assumed volume for each oxide, which the added thickness mostly repeats.", "note": "This is one small glass. Its step scatters from glass to glass by 0.6 to 1.2 V, depending on the layer, so only the mean of many is a prediction. A state's shares are of its weight inside VASP's PAW spheres, and another division would give other shares.", "zero_of_the_shifts": "The blank only adds HfO₂ to HfO₂, which should shift nothing, yet its vacuum step lies 0.26 ± 0.05 V from that of the stack with no layer, for an unknown cause. So the zero of these shifts is unsure by about that much, and those from the blank were mostly more negative than the measured ones. This layer's mean shift is negative from the blank and positive from the stack with no layer, so the calculation doesn't show which way it moves a threshold.", "threshold_shift_of_all_cells_V": {"mean": -0.165, "standard_error": 0.072, "cells": 125, "mean_from_the_stack_with_no_layer": 0.103}, "r2SCAN": {"vacuum_step_hafnia_less_silica_eV": -0.722, "slab_gap_eV": 0.901, "highest_filled_state_shares": {"O": 0.95, "Si": 0.0, "Hf": 0.05, "Yb": 0.0, "In": 0.0}, "lowest_empty_state_shares": {"O": 0.41, "Si": 0.02, "Hf": 0.01, "Yb": 0.04, "In": 0.52}, "threshold_shift_V": -0.981, "largest_force_left_eV_per_angstrom": 0.673, "dopants": {"In": {"effective_coordination_number": 3.78, "oxygen_bond_angstrom": 2.133, "share_of_its_oxygens_on_Si": 0.71, "share_of_its_oxygens_on_Hf": 0.14}, "Yb": {"effective_coordination_number": 4.96, "oxygen_bond_angstrom": 2.194, "share_of_its_oxygens_on_Si": 0.38, "share_of_its_oxygens_on_Hf": 0.58}}, "Si_O_Si_bridges": 43, "oxygens_on_one_Si": 11, "O_O_bonds": 0}, "structure_from_the_learned_potentials": {"cell_angstrom": [10.5, 10.5, 29.0], "elements": "O O O O O Si Si Si Si O Si Si O O O O O O O O Si Si O O Si Si O O O O Si O O Si Si O O Si O O Si Si Si Si O Si O O O O O O Si Si O O O Si O O O O O Si O O O O O Si O O Hf O Hf Hf Hf Hf O O O O O O O O O O O Hf O O O O O O O O O O O O O O Hf Hf Hf O O O O O Hf Hf Hf O O O O O Hf Hf Hf Hf Hf Hf O Hf O Hf Hf O O O O O Hf Hf O O Hf O O O O O O O Yb O Yb O In O O Yb O Yb O O In Yb O Yb", "tags": "01101001111001001110010101100011110000111111101110000111000000000011100122111121112121122122212112121221121221212121121212212222112211112122211211111111111111111111", "positions_angstrom": [[1.5, 6.109, 8.542], [0.006, 2.425, 11.215], [6.838, 10.357, 15.456], [9.453, 1.032, 5.215], [5.695, 3.363, 15.369], [4.208, 8.184, 6.22], [9.647, 2.476, 6.01], [9.245, 6.569, 11.04], [8.294, 0.273, 14.761], [3.594, 9.374, 10.412], [7.65, 4.595, 9.532], [3.072, 6.487, 8.408], [7.533, 4.379, 7.911], [9.915, 5.197, 11.65], [8.498, 3.562, 5.596], [2.8, 2.696, 7.534], [1.818, 1.28, 9.618], [1.481, 4.123, 10.487], [4.813, 7.711, 11.974], [9.347, 2.106, 7.573], [7.524, 4.675, 6.325], [10.23, 3.981, 10.522], [7.769, 8.031, 7.654], [6.453, 7.498, 14.072], [6.704, 9.218, 7.683], [10.498, 6.38, 8.713], [0.626, 0.013, 11.768], [3.265, 4.152, 5.45], [8.193, 6.123, 5.94], [9.105, 8.671, 5.414], [2.553, 3.78, 11.65], [5.768, 2.988, 12.265], [9.592, 0.561, 9.638], [4.721, 1.636, 12.2], [9.963, 10.041, 5.726], [0.976, 9.902, 5.207], [5.645, 8.907, 6.498], [2.952, 1.328, 8.398], [5.367, 0.652, 11.075], [1.902, 4.08, 13.105], [5.464, 4.429, 11.483], [3.416, 7.909, 11.141], [0.436, 0.992, 10.506], [5.313, 6.774, 13.18], [9.974, 4.872, 9.02], [2.338, 2.895, 5.977], [3.29, 2.279, 11.699], [3.51, 6.832, 9.917], [7.925, 6.108, 10.172], [3.351, 7.867, 7.573], [0.69, 3.065, 5.845], [9.98, 10.101, 7.348], [4.397, 5.188, 6.088], [4.861, 10.21, 9.859], [5.941, 9.233, 9.139], [8.478, 4.685, 14.618], [5.934, 4.643, 5.885], [2.359, 10.478, 5.822], [3.961, 5.355, 7.656], [3.424, 9.337, 5.4], [2.252, 0.192, 7.454], [2.692, 1.472, 5.227], [4.458, 0.77, 8.662], [8.807, 7.499, 6.547], [10.143, 7.243, 7.41], [4.354, 6.725, 5.473], [10.212, 7.328, 9.984], [4.74, 1.007, 13.634], [6.092, 4.365, 10.021], [9.003, 0.622, 8.13], [7.481, 0.161, 7.7], [8.892, 1.06, 16.076], [3.886, 4.979, 23.364], [5.036, 3.228, 23.789], [10.373, 8.073, 16.435], [0.23, 1.412, 19.49], [2.229, 10.339, 16.439], [5.04, 4.833, 16.705], [10.286, 3.238, 23.793], [6.11, 1.256, 17.761], [1.497, 6.699, 20.118], [0.816, 3.233, 20.123], [2.594, 3.236, 23.74], [4.102, 9.786, 16.113], [5.356, 4.98, 21.975], [0.358, 6.931, 14.577], [5.065, 6.701, 16.661], [5.355, 8.481, 21.973], [10.282, 10.237, 23.788], [5.685, 8.579, 19.494], [7.84, 10.236, 23.739], [7.882, 8.485, 21.781], [5.357, 1.483, 21.97], [4.09, 6.29, 14.082], [2.591, 10.233, 23.736], [8.895, 1.283, 18.997], [7.033, 4.67, 17.421], [2.635, 1.488, 21.781], [6.618, 8.945, 17.842], [2.633, 8.487, 21.776], [2.887, 1.709, 15.902], [5.033, 10.232, 23.786], [5.031, 6.73, 23.788], [1.71, 8.749, 17.668], [3.528, 5.542, 19.909], [1.221, 10.238, 22.263], [7.982, 0.181, 17.632], [7.884, 4.984, 21.784], [10.282, 6.734, 23.789], [3.999, 9.944, 19.342], [7.839, 6.738, 23.739], [8.952, 4.993, 19.098], [6.474, 3.232, 22.263], [5.167, 1.437, 19.444], [1.224, 3.238, 22.265], [2.402, 4.752, 18.608], [6.473, 6.727, 20.124], [7.886, 1.487, 21.782], [1.251, 1.162, 17.811], [7.843, 3.235, 23.74], [0.428, 5.13, 19.083], [3.884, 8.481, 23.362], [9.134, 8.485, 23.367], [6.999, 4.863, 19.426], [6.47, 6.732, 22.264], [9.137, 4.984, 23.368], [2.59, 6.737, 23.732], [3.889, 1.482, 23.364], [1.111, 9.453, 15.129], [2.21, 3.03, 17.316], [6.472, 10.233, 22.263], [0.105, 8.487, 21.977], [6.322, 3.088, 20.15], [4.963, 4.848, 18.776], [0.19, 6.407, 17.532], [3.95, 7.405, 19.472], [9.138, 1.487, 23.368], [2.36, 8.733, 19.523], [0.107, 1.49, 21.977], [2.635, 4.982, 21.779], [1.219, 6.736, 22.26], [1.111, 10.207, 20.176], [9.408, 9.313, 17.589], [0.105, 4.986, 21.975], [9.083, 9.415, 14.338], [2.152, 7.816, 12.129], [3.674, 2.367, 18.571], [9.134, 7.618, 12.242], [5.026, 1.277, 15.684], [8.562, 3.508, 10.306], [8.51, 6.766, 14.092], [3.042, 4.475, 16.09], [7.214, 3.221, 13.975], [0.298, 3.791, 17.425], [8.58, 7.079, 16.139], [5.779, 8.474, 15.914], [8.113, 1.415, 13.604], [2.179, 5.65, 14.438], [3.889, 4.71, 11.447], [6.161, 5.481, 12.523], [0.39, 2.02, 13.571], [0.451, 8.803, 13.048], [6.4, 10.312, 20.177], [9.006, 5.023, 16.738]]}, "structure_after_r2SCAN": {"cell_angstrom": [10.5, 10.5, 29.0], "elements": "O O O O O Si Si Si Si O Si Si O O O O O O O O Si Si O O Si Si O O O O Si O O Si Si O O Si O O Si Si Si Si O Si O O O O O O Si Si O O O Si O O O O O Si O O O O O Si O O Hf O Hf Hf Hf Hf O O O O O O O O O O O Hf O O O O O O O O O O O O O O Hf Hf Hf O O O O O Hf Hf Hf O O O O O Hf Hf Hf Hf Hf Hf O Hf O Hf Hf O O O O O Hf Hf O O Hf O O O O O O O Yb O Yb O In O O Yb O Yb O O In Yb O Yb", "tags": "01101001111001001110010101100011110000111111101110000111000000000011100122111121112121122122212112121221121221212121121212212222112211112122211211111111111111111111", "positions_angstrom": [[1.5, 6.109, 8.542], [-0.161, 2.395, 11.072], [6.826, 10.307, 15.442], [9.453, 1.032, 5.215], [5.54, 3.221, 15.569], [4.208, 8.184, 6.22], [9.647, 2.476, 6.01], [9.165, 6.539, 11.055], [8.34, 0.205, 14.917], [3.593, 9.356, 10.372], [7.491, 4.584, 9.532], [3.072, 6.487, 8.408], [7.533, 4.379, 7.911], [9.849, 5.139, 11.618], [8.498, 3.562, 5.596], [2.8, 2.696, 7.534], [1.796, 1.24, 9.637], [1.429, 4.015, 10.558], [4.69, 7.698, 12.055], [9.347, 2.106, 7.573], [7.524, 4.675, 6.325], [10.144, 3.997, 10.43], [7.769, 8.031, 7.654], [6.29, 7.398, 14.169], [6.704, 9.218, 7.683], [10.493, 6.376, 8.703], [0.544, 0.212, 11.967], [3.265, 4.152, 5.45], [8.193, 6.123, 5.94], [9.105, 8.671, 5.414], [2.442, 3.531, 11.717], [5.762, 2.938, 12.283], [9.596, 0.452, 9.643], [4.758, 1.541, 12.251], [9.963, 10.041, 5.726], [0.976, 9.902, 5.207], [5.645, 8.907, 6.498], [2.952, 1.328, 8.398], [5.392, 0.577, 11.11], [1.577, 3.517, 13.199], [5.336, 4.377, 11.543], [3.358, 7.912, 11.121], [0.418, 0.941, 10.47], [5.148, 6.717, 13.243], [10.01, 4.842, 8.973], [2.338, 2.895, 5.977], [3.29, 2.099, 11.73], [3.513, 6.787, 9.94], [7.837, 6.069, 10.192], [3.351, 7.867, 7.573], [0.69, 3.065, 5.845], [9.98, 10.101, 7.348], [4.397, 5.188, 6.088], [4.867, 10.19, 9.848], [5.951, 9.224, 9.14], [8.377, 4.534, 14.698], [5.934, 4.643, 5.885], [2.359, 10.478, 5.822], [3.961, 5.355, 7.656], [3.424, 9.337, 5.4], [2.252, 0.192, 7.454], [2.692, 1.472, 5.227], [4.458, 0.77, 8.662], [8.807, 7.499, 6.547], [10.143, 7.243, 7.41], [4.354, 6.725, 5.473], [10.126, 7.283, 9.986], [4.886, 1.048, 13.74], [5.935, 4.344, 10.057], [9.003, 0.622, 8.13], [7.481, 0.161, 7.7], [8.87, 0.948, 16.265], [3.625, 4.871, 23.513], [4.775, 3.12, 23.937], [10.349, 7.876, 16.569], [0.111, 1.276, 19.7], [2.159, 10.175, 16.668], [4.922, 4.694, 16.962], [10.025, 3.13, 23.941], [6.064, 1.081, 17.856], [1.317, 6.564, 20.258], [0.605, 3.124, 20.277], [2.333, 3.128, 23.888], [4.035, 9.655, 16.278], [5.096, 4.871, 22.124], [0.356, 6.811, 14.617], [4.93, 6.534, 16.654], [5.095, 8.373, 22.121], [10.022, 10.129, 23.936], [5.505, 8.465, 19.667], [7.58, 10.127, 23.887], [7.622, 8.377, 21.93], [5.096, 1.374, 22.118], [3.868, 6.153, 14.029], [2.33, 10.124, 23.884], [8.796, 1.011, 19.191], [6.885, 4.582, 17.604], [2.374, 1.38, 21.929], [6.482, 8.802, 18.012], [2.373, 8.378, 21.924], [2.716, 1.537, 15.996], [4.772, 10.123, 23.934], [4.77, 6.621, 23.936], [1.539, 8.601, 17.854], [3.348, 5.437, 20.114], [0.961, 10.129, 22.411], [7.888, 0.002, 17.803], [7.624, 4.875, 21.932], [10.021, 6.626, 23.937], [3.81, 9.83, 19.45], [7.579, 6.63, 23.887], [8.808, 4.905, 19.231], [6.214, 3.124, 22.412], [5.102, 1.332, 19.53], [0.964, 3.13, 22.413], [2.266, 4.542, 18.826], [6.298, 6.638, 20.288], [7.625, 1.379, 21.93], [1.201, 1.044, 18.043], [7.582, 3.127, 23.888], [0.292, 4.995, 19.25], [3.623, 8.372, 23.51], [8.873, 8.376, 23.515], [6.864, 4.784, 19.64], [6.21, 6.623, 22.412], [8.876, 4.876, 23.516], [2.329, 6.628, 23.88], [3.628, 1.373, 23.512], [1.082, 9.326, 15.295], [2.088, 2.883, 17.461], [6.212, 10.125, 22.411], [-0.155, 8.378, 22.125], [6.14, 2.983, 20.28], [4.83, 4.826, 18.991], [0.079, 6.228, 17.659], [3.778, 7.288, 19.645], [8.877, 1.378, 23.516], [2.21, 8.616, 19.722], [-0.154, 1.382, 22.125], [2.374, 4.873, 21.927], [0.959, 6.627, 22.408], [0.916, 10.06, 20.341], [9.248, 9.102, 17.569], [-0.155, 4.877, 22.123], [9.123, 9.446, 14.303], [2.035, 7.916, 12.023], [3.718, 2.287, 18.494], [9.089, 7.515, 12.324], [4.888, 1.129, 15.876], [8.471, 3.508, 10.23], [8.342, 6.618, 14.13], [2.916, 4.341, 16.223], [6.983, 3.161, 14.145], [0.169, 3.659, 17.543], [8.551, 6.924, 16.135], [5.719, 8.361, 16.072], [8.479, 1.54, 13.789], [2.056, 5.402, 14.554], [3.728, 4.557, 11.682], [6.026, 5.446, 12.564], [-0.075, 2.037, 13.157], [0.446, 8.62, 13.234], [6.188, 10.204, 20.326], [8.875, 4.907, 16.917]]}, "run_times": ["melt and quench of 2 cells with the learned potential PET-MAD, 64 runs (164 atoms): 4,088 to 6,541 s each on 4 vCPUs (AMD EPYC).", "r²SCAN relaxation in VASP, 127 runs (164 atoms): 902 to 9,894 s each on 16 vCPUs (AMD EPYC, Intel Xeon).", "HSE06 single point in VASP, 4 runs (164 atoms): 1,234 to 2,274 s each on 16 vCPUs (AMD EPYC).", "r²SCAN relaxation in VASP, with no result as it passed its time limit: 24,004 s on 16 vCPUs (AMD EPYC)."]}